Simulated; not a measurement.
{"formula": "MgCd2ZnO4", "space_group": "Imma", "property": "band gap", "method": {"name": "HSE06, without phonons or spin–orbit coupling, but for the values that name the coupling", "program": "dft", "known_error": "In our tests on 31 oxides and halides of Zn, Cd, Ga, In, Ge, Sn or Sb, HSE06's gap was nearly always narrower than the measured one, by 0.55 eV on average."}, "structure": {"cell": {"a": 6.327, "b": 6.345, "c": 8.975}, "sites": [["Mg", "4c", 0.25, 0.25, 0.25], ["Cd", "4a", 0, 0, 0], ["Cd", "4d", 0.25, 0.25, 0.75], ["Zn", "4b", 0, 0, 0.5], ["O", "8h", 0, 0.0206, 0.2577], ["O", "8i", 0.2314, 0.25, 0.4894]], "relaxed_in": "r²SCAN", "starting_structure": "a calculated one from the Alexandria database"}, "values": {"band_gap_eV": 1.92, "gap_type": "direct", "valence_top_at": "Γ", "conduction_bottom_at": "Γ", "least_direct_gap_eV": 1.92, "band_gap_with_spin_orbit_eV": 1.91}, "ground_state": {"method": "r²SCAN", "program": "dft", "energy_above_hull_meV_per_atom": 77, "band_gap_eV": 0.99, "magnetic_order": "none"}, "notes_on_the_results": {"notes": ["The gap with spin–orbit coupling is HSE06's, less the 0.01 eV that the coupling takes from the gap in r²SCAN on this structure."]}, "run_times": {"this_property": ["HSE06 single point with band energies, 2 runs (16 atoms, 75 k-points): 19 s (bands at 1 k-point) and 36 s (bands at 4 k-points) on 16 vCPUs (AMD EPYC).", "r²SCAN+SOC single point with band energies (16 atoms, 72 k-points, with a search for the band edges over many further k-points): 16 s on 16 vCPUs (AMD EPYC).", "Together these used 19 vCPU-minutes.", "Of these, the runs added for a study of the band edges with spin–orbit coupling (methods run: r²SCAN+SOC) used 4.3 vCPU-minutes.", "A calculation may also rest on runs that weren't added for it."]}}